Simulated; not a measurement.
{"formula": "RuPSe", "space_group": "P2_1/c", "property": "point defect", "of": {"defect": "O on Se's site"}, "method": {"name": "r²SCAN supercell at one k-point, searched from several starting structures in PBEsol, corrected for its size, and set against HSE06's band edges", "program": "VASP 6.6.1, with our DFT code for the band edges and the permittivity, and pydefect 0.10.1 for the correction"}, "notes": ["Charges from +2 to −2 were calculated, in a supercell of 72 atoms whose images lie 11.2 Å apart. There, at one mean-value k-point, away from Γ, VASP relaxed 17 defect structures with PBEsol, and then, with r²SCAN, the best at each charge that the defect held. A relaxation stops, often at its first step in the second functional, once it is predicted to gain under 4 meV more in the first or 8 meV in the second, and that gain is counted. One that runs out of steps may have up to 50 meV left. The size correction (after Kumagai and Oba) uses a static permittivity of 26 to 27 by axis."], "caution": "Some of these results are doubtful; see the notes after them.", "structure": {"cell": {"a": 5.937, "b": 5.948, "c": 6.016, "beta": 112.01}, "sites": [["Ru", "4e", 0.2355, 0.0098, 0.2102], ["P", "4e", 0.3553, 0.1282, 0.6203], ["Se", "4e", 0.1657, 0.6234, 0.308]], "relaxed_in": "r²SCAN", "starting_structure": "a calculated one from the Materials Project"}, "values": {"host_band_gap_eV": 0.82, "stable_charges": [2, 0, -1, -2], "further_charges_may_be_stable": true, "transition_levels": [{"charges": "+2/0", "above_valence_band_eV": 0.28, "below_conduction_band_eV": 0.54}, {"charges": "0/-1", "above_valence_band_eV": 0.51, "below_conduction_band_eV": 0.31}, {"charges": "-1/-2", "above_valence_band_eV": 0.74, "below_conduction_band_eV": 0.08}], "formation_energy_with_fermi_level_at_valence_band_top_eV": {"+2": 1.73, "+1": 2.05, "0": 2.29, "-1": 2.8, "-2": 3.53}, "formation_energy_with_fermi_level_in_mid_gap_eV": 2.29, "growth_for_these_energies": {"favours_the_defect": "most", "chemical_potentials_from_elements_at_0_K_eV": {"O": -2.64, "Se": -0.56}, "in_equilibrium_with": ["the phases into which the crystal would decompose, in its place", "solid RuP₂ from the Materials Project", "solid RuSe₂ from the Materials Project", "solid P₂O₅ from the Materials Project", "solid RuP from the Materials Project"]}, "unpaired_electrons": {"+2": 0, "0": 0, "-1": 1, "-2": 0}, "capture_of_a_carrier": {"charge_before": 2, "captures": "electron", "zero_phonon_line_eV": 0.49, "relaxation_energy_eV": 0.1, "mean_phonon_energy_meV": null, "huang_rhys_factor": null, "classical_barrier_to_nonradiative_capture_eV": null, "emission_peak_if_radiative_eV": 0.4, "emission_width_at_300_K_eV": 0.17}}, "ground_state": {"method": "r²SCAN", "program": "our DFT code", "energy_above_hull_meV_per_atom": 157, "magnetic_order": "none"}, "notes_on_the_results": {"notes": ["Aligned by the mean electrostatic potential, HSE06's valence-band top lies 0.39 eV below r²SCAN's, and its conduction-band bottom 0.09 eV above r²SCAN's, whose gap is 0.34 eV with the supercell's settings. Unless it is said below, a deep level stays put while those edges move, so its depth changes by that edge's shift.", "The level (+2/0) takes more than one electron at once, but there the charge +1 lies 0.05 eV higher, so near that a negative U isn't shown.", "At a charge of 0, it has 1 P at 1.75 Å and 2 Ru at 2.29 to 2.42 Å, where Se had 1 P at 2.40 Å and 3 Ru at 2.44 Å (of which 1 Ru is now 2.69 Å away), and lies 0.3 Å off the site. At a charge of −1, with one unpaired electron and 67% of the atoms' spin on two Ru, it has 1 P at 1.67 Å and 3 Ru at 2.50 to 2.63 Å, where Se had 1 P at 2.40 Å and 3 Ru at 2.44 Å, and lies 0.4 Å off the site. At a charge of +2, it has 1 P at 1.67 Å and 2 Ru at 2.28 to 2.36 Å, where Se had 1 P at 2.40 Å and 3 Ru at 2.44 Å (of which 1 Ru is now 2.79 Å away), and lies 0.3 Å off the site. At a charge of −2, it has 1 P at 1.62 Å and 1 Ru at 2.52 Å, where Se had 1 P at 2.40 Å and 3 Ru at 2.44 Å (of which 2 Ru are now 2.71 to 2.81 Å away), and lies 0.4 Å off the site.", "These energies put the crystal 69 meV per atom above its competing phases of other formulas, so it is taken as level with them, which narrows the chemical potentials' range or fixes them.", "At a charge of +2 the defect can capture an electron from the conduction-band bottom, which frees 0.49 eV. The atoms then move, by 2.6 amu^½ Å in mass-weighted distance, and give 0.10 eV to phonons, so the emission peaks at 0.40 eV. Of that relaxation, 0.02 eV is the correction for the cell's size, mostly for the ions' polarisation beyond it. The motion and its forces are only those within the cell. They relax too little within the cell for the phonons' energy to be told from noise, but by a classical estimate the band is 0.17 eV wide at half its height at 300 K. As it came, that energy is 47 meV, for a Huang–Rhys factor of 2.0, which is only for information. The two states' parabolas cross 0.41 eV up, which is the classical barrier to capture without light. Any error in HSE06's gap passes into these energies. This capture is at the level (+2/+1), 0.33 eV above the valence-band top and 0.49 eV below the conduction-band bottom. That isn't among the levels above, since the state at a charge of +1 misses being stable by 0.05 eV where it comes nearest. In that state, with one unpaired electron and 69% of the atoms' spin on two Ru, it has 1 P at 1.71 Å and 2 Ru at 2.27 to 2.40 Å, where Se had 1 P at 2.40 Å and 3 Ru at 2.44 Å (of which 1 Ru is now 2.74 Å away), and lies 0.3 Å off the site. With so little relaxation the barrier can't be told from noise either. In our tests in GaN, this method's emission peaks were 0.15 to 0.9 eV too low.", "That near the valence-band top, and at so high a charge, (+2/0) may not lie in the gap at all, given the error of the correction for the cell's size. That near the conduction-band bottom, and at so high a charge, (−1/−2) may not lie in the gap at all, given the error of the correction for the cell's size.", "O₂ is taken as no richer than at 1000 K and 1 bar, and all else is at 0 K. No growth is in equilibrium with so unstable a crystal. Its own atoms' chemical potentials are on average 0.07 eV higher than those that are used, and one element's may be many times that, which would shift the formation energies, but not the levels.", "The level (+2/0) lies inside r²SCAN's own valence band, and would leave the gap if it moved with that edge to HSE06's. The level (−1/−2) lies inside r²SCAN's own conduction band, and would leave the gap if it moved with that edge to HSE06's. The charge −1 is stable by only 0.12 eV, which is within this method's error, so it may not be stable at all. An electron that might trap itself beside it wasn't sought. Only the nearest neighbours are listed, so longer bonds may be left out.", "The remaining notes are on the crystal's structure and ground state.", "The crystal lies 157 meV per atom above another structure of this formula, one from our own calculations in space group P2_1/c too but with its atoms arranged differently.", "In r²SCAN, a gap as narrow as this crystal's is often half the real one, or less."], "on_the_method": {"known_error": "This sort of defect wasn't checked systematically, but donors' levels deeper than 0.1 eV were 0.4 eV from measured ones on average, and anion vacancies' 0.6 eV; formation energies were 0.5 eV off for Schottky and Frenkel pairs, nearly all in halides, and a like calculation of neutral oxygen vacancies was 0.8 eV off."}}, "run_times": {"this_property": ["Our DFT code, r²SCAN single point (12 atoms, 48 k-points): 6 s on 4 vCPUs (Intel Xeon 6975P-C).", "Our DFT code, HSE06 single point with band energies (12 atoms, 80 k-points, bands at 3 k-points): 2.1 min on 16 vCPUs (AMD EPYC).", "Our DFT code, HSE06 single point (12 atoms, 80 k-points): 64 s on 16 vCPUs (AMD EPYC).", "Our DFT code, r²SCAN single point with band energies (12 atoms, 96 k-points, bands at 4 k-points): 13 s on 4 vCPUs (AMD EPYC).", "Our DFT code, r²SCAN DFPT Γ-point phonons, permittivity and Born charges with their ground state (12 atoms, 120 k-points, further k-points of its own for the field's response): 1.9 min on 16 vCPUs (AMD EPYC).", "pydefect, finite-size charge corrections, 20 runs: 2 to 3 s each on 4 vCPUs, summing to 54 s.", "Its runs, timed or not, include those on the perfect crystal, and any on an element, but not those behind its hull of competing phases."]}}